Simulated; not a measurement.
{"material": "amorphous Al₄₇Hf₃₆W₁₇ oxide", "nominal_atomic_percent": {"Al": 16.01, "Hf": 12.27, "O": 65.93, "W": 5.79}, "how_its_cells_were_made": "The learned potential PET-MAD-S 1.6 cooled 6 melts of about 100 atoms (starting temperature 3900 to 4400 K) at 87 to 97 K/ps, with its pressure corrected to DFT's, to 45% of their starting temperature, and then to 300 K in a few ps. VASP, in r²SCAN+rVV10 without spin, then relaxed each glass's atoms and volume at 0 K. Springs kept the hot anions from pairing. So fast a quench leaves more disorder than a real glass has, and the composition may really crystallise or unmix.", "cell": "Number 2 of 6. One cell's values scatter about the glass's.", "atoms_in_the_cell": {"Al": 16, "Hf": 12, "O": 66, "W": 6}, "structure": {"method": "A learned potential's quench, last relaxed in r²SCAN+rVV10 by our DFT code.", "cubic_cell_side_angstrom": 10.641, "positions_angstrom": {"Al": [[9.81, 5.59, 4.15], [9.15, 9.63, 9.65], [4.61, 7.34, 9.47], [8.25, 9.98, 6.79], [7.09, 3.01, 8.26], [6.36, 3.61, 5.27], [5.74, 5.36, 7.58], [10.42, 10.04, 1.96], [8.68, 6.01, 1.7], [4.29, 1.82, 9.59], [5.53, 2.41, 2.93], [9.06, 4.65, 6.52], [7.02, 8.54, 0.75], [1.96, 7.08, 10.13], [5.15, 9.0, 3.8], [9.42, 1.75, 8.0]], "Hf": [[7.54, 7.02, 5.29], [1.06, 1.14, 10.36], [8.08, 6.43, 9.55], [7.13, 1.36, 0.25], [10.29, 7.48, 7.33], [1.2, 2.95, 5.25], [4.58, 5.92, 3.26], [0.25, 4.42, 9.67], [10.04, 2.81, 2.21], [2.64, 4.06, 1.44], [4.14, 9.75, 1.02], [2.38, 0.94, 2.98]], "O": [[1.41, 3.03, 3.25], [4.82, 1.08, 7.96], [9.75, 4.78, 2.55], [4.38, 5.88, 6.57], [2.95, 10.51, 6.84], [7.07, 5.46, 0.94], [7.87, 1.61, 9.0], [5.94, 3.68, 7.02], [10.4, 10.03, 0.19], [8.38, 0.6, 5.62], [8.96, 10.11, 2.89], [6.76, 9.7, 4.24], [2.59, 5.59, 2.84], [0.46, 1.01, 2.08], [4.62, 5.37, 1.34], [3.77, 2.39, 2.55], [4.01, 10.3, 3.02], [0.97, 3.12, 0.67], [2.63, 4.15, 5.81], [8.82, 2.16, 0.84], [6.35, 2.02, 4.52], [7.7, 10.03, 0.02], [0.53, 6.75, 3.92], [9.63, 5.47, 8.13], [9.32, 10.55, 8.07], [8.56, 3.11, 7.2], [4.71, 9.39, 5.56], [5.05, 0.54, 0.02], [0.51, 9.17, 6.31], [3.05, 6.62, 8.65], [6.24, 3.11, 1.4], [1.08, 10.57, 8.62], [8.93, 2.05, 3.62], [8.44, 6.62, 3.45], [5.78, 7.23, 4.22], [5.31, 4.2, 3.91], [10.46, 2.46, 9.24], [5.86, 2.73, 9.6], [7.62, 4.83, 5.33], [1.76, 0.96, 4.92], [1.6, 4.47, 8.13], [9.49, 6.28, 5.81], [1.11, 9.28, 2.96], [8.47, 7.58, 0.83], [0.24, 1.71, 6.74], [5.1, 5.56, 9.27], [8.64, 8.46, 6.13], [7.05, 6.48, 7.35], [5.72, 8.74, 1.92], [6.65, 9.88, 7.39], [6.29, 7.67, 10.02], [9.5, 5.44, 0.07], [2.46, 0.17, 0.99], [3.47, 7.84, 3.37], [1.48, 6.7, 6.39], [3.47, 8.0, 0.09], [1.84, 5.34, 0.02], [4.0, 3.45, 0.05], [1.17, 7.38, 1.2], [8.89, 8.12, 8.78], [6.63, 0.94, 2.36], [7.27, 4.51, 9.3], [4.44, 8.79, 8.4], [2.6, 1.75, 9.42], [0.72, 7.51, 8.99], [10.27, 4.12, 5.2]], "W": [[4.87, 10.04, 7.23], [5.79, 4.39, 0.1], [7.8, 0.54, 3.86], [1.22, 0.06, 6.86], [1.71, 7.52, 2.87], [2.62, 5.59, 7.12]]}}, "density": {"method": "The volume that VASP's r²SCAN+rVV10 gave after the learned potential's quench.", "known_error": "It was 4% from the measured density (root mean square) in 45 oxide glasses and dense films.", "g_per_cm3": 6.52}, "thermal_conductivity": {"method": "Calculated by the harmonic theory of Allen and Feldman, in r²SCAN+rVV10 without spin, by our plane-wave PAW DFT code. That relaxed the cell's atoms again at its volume, to 0.003 eV/Å, and found its force constants by perturbation theory, at 500 eV and Γ. They were interpolated to 4×4×4 wavevectors, with the long-ranged forces of the Born charges. A mode's diffusivity sums its couplings to the others by the heat flux, and we gave that sum's delta function a Gaussian's standard deviation of 1.3 meV, which is four spacings of the lower half of the modes. The modes have Bose–Einstein statistics, and the structure is frozen at every temperature. Anharmonicity, the long free paths of sound waves, any electrons' heat and a film's interfaces are left out.", "known_error": "It usually reads low, and it failed its check on films. For about 55 bulk oxide glasses at room temperature, it gave a median 0.8 of the measured value, and 0.65 to 1.1 for eight in ten. About a quarter of those were measured as diffusivities, which we multiplied by our own heat capacities. For 19 oxide and nitride films the median was 0.8 too, but that range was 0.5 to 1.6, and it predicted the changes between one laboratory's films no better than assuming none. In–Zn and In–Ga–Zn oxides read 0.45 to 0.75, and no oxide of Hf or Zr could be checked. Other temperatures are nearly unchecked, and the cold values can be much lower still, as Si₃N₄'s was at 100 K.", "at_300_k_w_per_m_k": 0.844, "along_x_y_and_z_at_300_k_w_per_m_k": [0.889, 0.786, 0.856], "by_temperature_w_per_m_k": {"100 K": 0.381, "150 K": 0.545, "200 K": 0.673, "250 K": 0.771, "300 K": 0.844, "400 K": 0.94, "500 K": 0.996, "600 K": 1.03}}, "dielectric_response": {"method": "Perturbation theory in r²SCAN+rVV10 by our DFT code, on a shifted 2×2×2 mesh, with the ions' part from the harmonic modes at Γ. One soft mode can dominate that part in a cell.", "known_error": "These weren't themselves checked against measurements. In 356 oxide cells both constants were a median 2% above those of a method in VASP, whose static constant erred by about 25% against measured oxides. That one was 1.6 to 1.8 times too high for five of nine films with much La or Zr, and only 0.4 to 0.6 of the four highest measured constants, those of Nb₂O₅, SrTa₂O₆, LaLuO₃ and a bismuth borate.", "electronic_dielectric_constant": 3.78, "static_dielectric_constant": 14.8, "mean_born_charges_e": {"Al": 3.15, "Hf": 4.85, "O": -2.17, "W": 5.74}}, "run_times": ["r²SCAN+rVV10 relaxation, perturbation theory with a field and Allen–Feldman sums in our DFT code (100 atoms): 621 s on 16 vCPUs (AMD EPYC)."]}